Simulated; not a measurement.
{"formula": "La2SiO5", "space_group": "C2/c", "property": "relaxed structure and formation energy", "method": {"name": "r²SCAN", "program": "dft", "known_error": "On oxides and halides in our tests, it missed measured formation enthalpies by 0.07 eV per atom and volumes by 1% on average. Its competing phases and elements may have used any of our builds. Put on one zero, their energies agreed within 0.13 meV per atom in nine of ten, but about one magnetic run in fifty ended in another state."}, "notes": ["The hull is built from a list of measured and predicted phases of these elements, in the same method. Most of those were relaxed by a learned potential and then loosely by DFT, which in a few left the potential's cell as it was.", "A label such as La1 counts that element's sites, in the structure's order.", "The formation energy is relative to double hcp La, diamond Si and O₂ molecules.", "The relaxed crystal is itself among the listed phases, one from the Materials Project.", "The gap in r²SCAN is typically 20 to 30% too narrow, by our tests."], "structure": {"cell": {"a": 11.433, "b": 11.853, "c": 11.655, "beta": 98.8}, "sites": [["La", "8f", 0.0253, 0.1383, 0.4294], ["La", "8f", 0.1411, 0.3571, 0.9302], ["La", "8f", 0.1915, 0.3327, 0.2575], ["Si", "4e", 0, 0.8725, 0.25], ["Si", "8f", 0.1683, 0.4023, 0.5595], ["O", "4e", 0, 0.248, 0.25], ["O", "8f", 0.0217, 0.0514, 0.637], ["O", "8f", 0.0595, 0.3123, 0.5389], ["O", "8f", 0.1155, 0.2077, 0.7898], ["O", "8f", 0.1293, 0.4818, 0.1197], ["O", "8f", 0.1659, 0.22, 0.0767], ["O", "8f", 0.2047, 0.4439, 0.4344], ["O", "8f", 0.2159, 0.1567, 0.3661]], "relaxed_in": "r²SCAN", "before_relaxation": {"source": "a calculated one from the Materials Project", "space_group": "C2/c", "cell": {"a": 11.622, "b": 11.855, "c": 11.794, "beta": 98.41}, "sites": [["La", "8f", 0.0242, 0.1389, 0.4297], ["La", "8f", 0.1421, 0.3561, 0.9314], ["La", "8f", 0.1903, 0.33, 0.2551], ["Si", "4e", 0, 0.8677, 0.25], ["Si", "8f", 0.1704, 0.4017, 0.5515], ["O", "4e", 0, 0.2427, 0.25], ["O", "8f", 0.0127, 0.0548, 0.6346], ["O", "8f", 0.0551, 0.3194, 0.5309], ["O", "8f", 0.1157, 0.2145, 0.7819], ["O", "8f", 0.1448, 0.4801, 0.1179], ["O", "8f", 0.1665, 0.218, 0.0768], ["O", "8f", 0.2021, 0.4467, 0.4252], ["O", "8f", 0.2165, 0.1663, 0.3816]]}}, "values": {"formation_energy_eV_per_atom": -3.527, "energy_above_hull_meV_per_atom": 76, "cohesive_energy_eV_per_atom": 6.87, "band_gap_eV": 4.5, "gap_is_direct": true, "least_direct_gap_eV": 4.5, "density_g_per_cm3": 4.93, "volume_Å3_per_atom": 16.26, "magnetic_order": "none", "dimensions_of_bonding": 3, "is_polar": false, "nearest_neighbours_Å": {"Si–O": 1.62, "La–O": 2.34}, "neighbours": {"La1 and La2": "6 O at 2.34 to 2.68 Å [more O from 3.39 Å]", "La3": "6 O at 2.40 to 2.47 Å [LaO₆ octahedron, angles 72 to 111°]", "Si1 and Si2": "4 O at 1.62 to 1.65 Å [SiO₄ tetrahedron, angles 104 to 114°]", "O1 and O6": "4 La at 2.34 to 2.47 Å", "O2, O3, O4, O5, O7 and O8": "1 Si at 1.62 to 1.65 Å and 2 La at 2.40 to 2.68 Å"}, "shortest_distances_of_other_pairs_Å": {"La–Si": 3.22, "La–La": 3.74}, "lowest_mixture_of_other_formulas": [{"formula": "La4SiO8", "space_group": "Pnma", "share_of_atoms": 0.542, "formation_energy_eV_per_atom": -3.635, "structure_is_by_analogy": true}, {"formula": "La2Si2O7", "space_group": "P-1", "share_of_atoms": 0.458, "formation_energy_eV_per_atom": -3.49, "structure_is_from": "the Materials Project"}], "energy_above_that_mixture_meV_per_atom": 42}, "measured": ["Measured on La2SiO5 (P21/c): optical gap 4.94 eV (undoped, indirect-allowed Tauc plot, diffuse reflectance)."], "notes_on_the_results": {"notes": ["DFT reaches this structure both by itself and after a learned potential has taken the relaxation's first steps. No distortion of lower symmetry was looked for, except any that an order of spins or orbitals brings, so the crystal may be unstable against one.", "Through their 6 O, La1 and La3 each share edges with 4 La, and corners with 2 La (La–O–La 116 to 133°) and 4 Si. Through its 6 O, La2 shares edges with 4 La and 1 Si, and corners with 2 La (La–O–La 121 to 133°) and 2 Si. Through its 4 O, Si1 shares corners with 8 La. Through its 4 O, Si2 shares an edge with 1 La, and corners with 6 La.", "The crystal lies 76 meV per atom above another structure of this formula, one from the Materials Project in space group P2_1/c. That structure has a formation energy of −3.604 eV per atom and 14.7 Å³ per atom, and is listed with 32 atoms in its primitive cell. On its own mesh of k-points, that structure's gap is 5.1 eV in r²SCAN. The Materials Project or the COD lists a sample in that space group.", "No moments survive from a start with parallel spins.", "The band gap is direct, at Γ."]}, "run_times": {"relaxation_and_ground_state": ["The learned potential PET-MAD, first guess at the structure, which DFT may not use (48 atoms): 16 s on 4 vCPUs (Intel Xeon).", "r²SCAN single point, 3 runs (48 atoms): from 14 s (16 k-points, spin-polarised) to 22 s (72 k-points) on 16 vCPUs (AMD EPYC), summing to 54 s.", "r²SCAN relaxation, 2 runs (48 atoms): 16 s (8 k-points, 6 steps) and 25 s (16 k-points, 8 steps) on 16 vCPUs (AMD EPYC).", "r²SCAN single point with band energies, 2 runs (48 atoms, 16 k-points): 11 s (bands at 5 k-points) and 45 s (bands at 58 k-points) on 16 vCPUs (AMD EPYC).", "Together these used 41 vCPU-minutes."]}}